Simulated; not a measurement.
{"formula": "Ba3SbN", "space_group": "P6_3/mmc", "property": "effective masses", "method": {"name": "r²SCAN+rVV10 without spin–orbit coupling or phonons, as the bare bands' conductivity masses, averaged over each edge's carriers at 300 K", "program": "The DFT code and BoltzTraP2 26.3.1", "known_error": "In our tests against HSE06 with spin–orbit coupling, r²SCAN's mean masses were 8% off for the electrons of 12 semiconductors and 13% off for the holes of nine, which were mostly too light."}, "notes": ["A carrier's mass is the harmonic mean over directions.", "The distance to the next band is the least at one k-point, among the states within 0.1 eV of the edge.", "Spin–orbit coupling on its heavy atoms can change the masses markedly.", "The remaining notes are on the crystal's structure and ground state.", "Without spin–orbit coupling, a narrow gap in r²SCAN+rVV10 of a compound of Sb, Te, Hg or Tl can be too wide as well as too narrow."], "caution": "The crystal's structure or ground state is in some doubt; see the notes after the results.", "structure": {"cell": {"a": 7.529, "c": 6.626}, "sites": [["Ba", "6h", 0.8396, 0.6792, 0.25], ["Sb", "2c", "1/3", "2/3", 0.25], ["N", "2a", 0, 0, 0]], "relaxed_in": "r²SCAN+rVV10", "starting_structure": "a calculated one from the Materials Project"}, "values": {"electron_mass_mₑ": 0.41, "electron_masses_by_direction_mₑ": {"in the ab plane": 0.31, "along c": 1.4}, "electron_density_of_states_mass_mₑ": 0.75, "effective_density_of_conduction_states_at_300_K_per_cm3": 1.6e+19, "conduction_bottom_at": "Γ", "distance_to_the_next_conduction_band_eV": 0.0, "hole_mass_mₑ": 0.33, "hole_masses_by_direction_mₑ": {"in the ab plane": 0.51, "along c": 0.19}, "hole_density_of_states_mass_mₑ": 0.33, "effective_density_of_valence_states_at_300_K_per_cm3": 4.8e+18, "valence_top_at": "Γ", "distance_to_the_next_valence_band_eV": 0.15}, "ground_state": {"method": "r²SCAN+rVV10", "program": "dft", "energy_above_hull_meV_per_atom": 0, "magnetic_order": "none"}, "notes_on_the_results": {"notes": ["Two bands meet at the conduction bottom.", "The remaining notes are on the crystal's structure and ground state.", "Learned potentials relaxed some other structures of this formula and put them higher, and DFT didn't calculate them, so one may still be lower."]}, "run_times": {"this_property": ["r²SCAN+rVV10 single point with band energies (10 atoms, 36 k-points, bands at 28 k-points): 15 s on 4 vCPUs (AMD EPYC).", "r²SCAN+rVV10 single point with band energies, 5 runs (10 atoms, 36 k-points): from 10 s (bands at 47 k-points) to 37 s (bands at 320 k-points) on 16 vCPUs, summing to 86 s.", "BoltzTraP2, band interpolation and Boltzmann transport (10 atoms, 9 bands, 178 irreducible k-points): 12 s on 4 vCPUs (Intel Xeon).", "Together these used 25 vCPU-minutes."]}}